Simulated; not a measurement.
{"property": "migration barrier, by several methods", "host": "TiO2", "host_structure": "anatase", "defect": "interstitial Ag", "charge": 2, "unpaired_electrons": 1, "definition": "The highest point of the lowest path that was found on which the guest can travel without end in at least one direction, counted from the defect's lowest form (a form is a relaxed local minimum), at a fixed charge and spin. As for diffusion in equilibrium, the path needn't pass through that form, though a guest that starts there has to get out of it first. The guest may take a host atom's site while that atom stays beside it (within 3.3 Å for the lowest form, unless the path has a lower one, and about 4.7 Å on the way, or 0.3 Å more in the larger cell). It leaves out the energy to form the defect, and any trapping at others. That path is r²SCAN's, for travel in all three dimensions. A rough first look in r²SCAN tried the charges +2, +1 and 0, and set aside 0, for which it had no lowest form that held its carriers. This one was taken as the lowest of the rest over part of the gap. It needn't be the stable one at a given Fermi level.", "in_every_method": "The structures are r²SCAN's, in fixed supercells on the host's r²SCAN lattice, and the other methods' values are at those. A method shares the doubts of those that it builds on. There is no zero-point, thermal or spin–orbit term, and the two functionals have no added dispersion term. The number of unpaired electrons is held. A charged cell has a uniform background, and no correction, which would nearly cancel in a barrier.", "check_against_measurements": "The only measured barriers of interstitials in oxides were of H, Li and He in TiO₂, SnO₂ and In₂O₃. The methods agreed far better with each other than with those. The search can miss a lower form or path, which no later method would mend, and a measured barrier can include trapping or be along a harder direction.", "methods": [{"method": "r²SCAN", "program": "dft", "how": "Plane-wave PAW DFT, on the host's r²SCAN lattice, with the supercell fixed and all atoms free. Forms were relaxed from many starts and joined by climbing-image elastic bands, in r²SCAN at 420 eV, in 96 sites with one mean-value k-point. The search then went on from its low forms and hops in 216 sites with one mean-value k-point. In all it took 39 relaxations and 10 bands in r²SCAN. r²SCAN's barrier is from single points on the deciding structures, at 520 eV with 2×2×2 k-points. Those runs were made earlier, and aren't among the times below.", "known_error": "It missed 5 measured barriers in oxides by 0.42 eV on average (at worst 1.16 too low).", "barrier_eV": 0.98}, {"method": "HSE06", "program": "dft", "how": "r²SCAN's value, plus the change from r²SCAN to HSE06 in self-consistent single points, in 96 sites at 520 eV with one mean-value k-point.", "known_error": "It missed 5 measured barriers in oxides by 0.44 eV on average (at worst 1.17 too low).", "barrier_eV": 1.02}, {"method": "RPA+ on r²SCAN's orbitals", "program": "dft", "how": "r²SCAN's value, plus the change from r²SCAN to exact exchange with random-phase correlation and a local short-range correction, evaluated once on r²SCAN's orbitals. That is for the whole cell of 96 sites at 500 eV, without the cores' correlation, at the one k-point (½, ½, 0).", "known_error": "It missed 5 measured barriers in oxides by 0.47 eV on average (at worst 1.16 too low). Another k-point moved its change by up to 0.24 eV in a test with a small gap, and by 0.03 or less in four others.", "barrier_eV": 1.05, "each_run_with_its_scf": ["36.2 minutes on 32 vCPUs, with 31 GiB", "38.2 minutes on 32 vCPUs, with 32 GiB"]}, {"method": "RPA+ on HSE06's orbitals", "program": "dft", "how": "HSE06's value, plus the change from HSE06 to exact exchange with random-phase correlation and a local short-range correction, evaluated once on HSE06's orbitals. That is for the whole cell of 96 sites at 500 eV, without the cores' correlation, at the one k-point (½, ½, 0).", "known_error": "It missed 5 measured barriers in oxides by 0.47 eV on average (at worst 1.16 too low). Other k-points moved its change by up to 0.05 eV in five hops in Si and Ge.", "barrier_eV": 1.07, "each_run_with_its_scf": ["56.7 minutes on 60 vCPUs, with 43 GiB", "53.7 minutes on 60 vCPUs, with 43 GiB"]}, {"method": "CCSD(T) embedded in RPA+", "program": "dft", "how": "The value in RPA+ on HSE06's orbitals, plus the change when coupled cluster with singles, doubles and perturbative triples replaces it for a region around the defect, in the same cell and at the same k-point. It keeps about 8 to 11 virtual natural orbitals for each occupied one, with an MP2 correction for more. The rest of the crystal stays in RPA+.", "known_error": "It missed 5 measured barriers in oxides by 0.46 eV on average (at worst 1.13 too low). A larger region or more virtual orbitals moved it by up to 0.03 eV in five simple closed-shell hops.", "why_null": "It wasn't run, since a region of whole shells, with all the nearest neighbours of the atoms that change, would have over about 33 occupied orbitals, the limit that was set for these machines' memory.", "barrier_eV": null}], "structures": {"about": "r²SCAN's places in the smaller cell, in Å, of the atoms near the change, at the minimum and then at the saddle, where like atoms are paired by nearness. The saddle needn't lie beside the minimum, so the arrows needn't show a single hop, and an atom's periodic image may be nearer to the guest than the place that is shown.", "unit_cell_ang": [[3.778, 0.0, 0.0], [0.0, 3.778, 0.0], [0.0, 0.0, 9.583]], "supercell_ang": [[-7.556, -7.556, 0.0], [7.556, -7.556, 0.0], [0.0, 7.556, 9.583]], "atoms": ["Ag 0.00 0.00 0.00 → 0.00 -0.94 -1.18", "O 0.00 -2.05 0.36 → -0.01 -2.07 0.49", "O 0.00 0.00 -2.76 → 0.02 0.18 -2.85", "O 0.00 2.05 0.36 → -0.02 1.82 0.41", "O -2.06 0.00 -0.33 → -2.02 -0.01 -0.35", "O 2.06 0.00 -0.33 → 1.87 -0.04 -0.39", "O -1.90 -1.88 -1.95 → -1.87 -1.84 -1.98", "O 1.90 -1.88 -1.95 → 2.02 -1.87 -2.02", "Ti 2.01 -2.01 0.02 → 2.07 -1.99 0.12", "Ti -1.94 0.01 -2.42 → -2.07 0.10 -2.48", "Ti 1.95 0.01 -2.42 → 2.09 0.08 -2.50", "Ti -2.01 -2.01 0.02 → -2.09 -1.97 0.14", "O 0.00 0.00 2.79 → 0.00 -0.01 2.80", "Ti -2.01 2.01 0.02 → -1.92 1.85 0.04", "Ti 2.01 2.01 0.02 → 1.88 1.88 0.03", "Ti 0.00 -1.94 2.45 → 0.00 -1.92 2.44", "Ti 0.00 1.94 2.45 → -0.01 1.90 2.40", "O 0.00 -3.75 -2.79 → 0.02 -3.70 -2.77"]}, "run_times": ["r²SCAN single point, in the DFT code, 2 runs (97 atoms): 22 to 23 s each on 16 vCPUs (AMD EPYC).", "HSE06 single point, in the DFT code, 2 runs (97 atoms): 127 to 132 s each on 16 vCPUs (AMD EPYC).", "RPA+ single point on r²SCAN's orbitals, in the DFT code, 2 runs (97 atoms): 2,171 to 2,293 s each on 32 vCPUs (AMD EPYC).", "RPA+ single point on HSE06's orbitals, in the DFT code, 2 runs (97 atoms): 3,225 to 3,405 s each on 60 vCPUs (Intel Xeon)."]}